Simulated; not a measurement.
{"formula": "Pd5Pt2Zn4", "space_group": "C2/m", "property": "electric field gradients and quadrupole couplings", "method": {"name": "r²SCAN", "program": "our DFT code", "known_error": "These runs use's own PAW data, which differ from the ground state's."}, "notes": ["The gradients are for atoms at rest. Vzz is the tensor's principal value of largest size. A coupling is the size of eQVzz/h, for the isotope's tabulated quadrupole moment Q (Stone, IAEA, INDC(NDS)-0833, 2021). A site's number counts its element's sites in the structure's order.", "Spin–orbit coupling is left out, which can move the gradients at and beside Pt. In our tests it moved some heavy elements' by next to nothing, and Bi's in Bi₂Se₃ by over half.", "We haven't compared a gradient at Pt with measurement, so the known error doesn't cover it."], "caution": "Some of these results are doubtful; see the notes after them.", "values": {"sites": {"Pd1": {"Vzz_1e21_V_per_m2": -4.05, "asymmetry": 0.82, "isotope": "105Pd", "quadrupole_coupling_size_MHz": 64.6, "highest_NQR_line_MHz": 17.6}, "Pd2": {"Vzz_1e21_V_per_m2": -3.23, "asymmetry": 0.2, "isotope": "105Pd", "quadrupole_coupling_size_MHz": 51.5, "highest_NQR_line_MHz": 15.3}, "Pd3": {"Vzz_1e21_V_per_m2": 3.26, "asymmetry": 0.25, "isotope": "105Pd", "quadrupole_coupling_size_MHz": 52.0, "highest_NQR_line_MHz": 15.4}, "Pt": {"Vzz_1e21_V_per_m2": -7.85, "asymmetry": 0.22, "Vzz_axis": "towards a neighbouring Pd"}, "Zn1": {"Vzz_1e21_V_per_m2": 1.61, "asymmetry": 0.77, "isotope": "67Zn", "quadrupole_coupling_size_MHz": 4.75, "highest_NQR_line_MHz": 1.3}, "Zn2": {"Vzz_1e21_V_per_m2": 2.83, "asymmetry": 0.25, "isotope": "67Zn", "quadrupole_coupling_size_MHz": 8.35, "highest_NQR_line_MHz": 2.48}}}, "structure": {"cell": {"a": 8.942, "b": 3.982, "c": 9.031, "beta": 100.1}, "sites": [["Pd", "2a", 0, 0, 0], ["Pd", "4i", 0.2835, 0, 0.9018], ["Pd", "4i", 0.361, 0, 0.554], ["Pt", "4i", 0.0765, 0, 0.6468], ["Zn", "4i", 0.1943, 0, 0.2803], ["Zn", "4i", 0.4484, 0, 0.1741]], "relaxed_in": "r²SCAN", "starting_structure": "a calculated one from the Alexandria database"}, "ground_state": {"method": "r²SCAN", "program": "our DFT code", "energy_above_hull_meV_per_atom": 62, "magnetic_order": "none"}, "notes_on_the_results": {"notes": ["By Löwdin's projections in our DFT code, Pt's d orbitals hold 9.25 electrons, and dxy + dx²−y² − (dxz + dyz)/2 − dz² is +0.06, with z along the axis of Vzz. These counts move charge from anions to cations, so they compare only between sites with like neighbours, and to about 0.03 electron. A positive imbalance makes Vzz more positive, but uneven p orbitals, which aren't counted, often outweigh it.", "The gradient at Pd1, Pd2, Pd3 and Pt is what is left of large parts that cancel. In our repeats of gradients over 0.3 × 10²¹ V/m² that passed our other checks, our DFT code's and VASP's sizes differed by over a quarter at 3 of 36 sites of Pd.", "At Pd1, Pd2, Pd3, Zn1 and Zn2, a coarser mesh of k-points may change the gradient by up to a quarter, or by 0.04 × 10²¹ V/m² where it is small.", "Where the asymmetry is near 1, Vzz's sign and axis say little."]}, "run_times": {"this_property": ["Our DFT code, r²SCAN single point with electric field gradients (11 atoms, 1,296 k-points): 24 s on 16 vCPUs (Intel Xeon).", "Our DFT code, r²SCAN single point with electric field gradients on a coarser k-mesh as a check (11 atoms, 588 k-points): 88 s on 4 vCPUs (Intel Xeon).", "Our DFT code, r²SCAN single point (11 atoms, 588 k-points): 14 s on 16 vCPUs (AMD EPYC).", "Together these used 16 vCPU-minutes."]}}